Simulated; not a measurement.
{"formula": "RuSbS", "space_group": "P2_1/c", "property": "point defect", "of": {"defect": "O on S's site"}, "method": {"name": "HSE06 supercell at one k-point, with the atoms held where r²SCAN left them after a search in PBEsol, and corrected for its size", "program": "VASP 6.6.1, with our DFT code for the band gap and the permittivities, and pydefect 0.10.1 for the correction"}, "notes": ["Charges from +2 to −2 were calculated, in a supercell of 72 atoms whose images lie 11.7 Å apart. There, at one mean-value k-point, away from Γ, VASP relaxed 16 defect structures with PBEsol, and then, with r²SCAN, the best at each charge that the defect held. A relaxation stops, often at its first step in the second functional, once it is predicted to gain under 4 meV more in the first or 8 meV in the second, and that gain is counted. One that runs out of steps may have up to 50 meV left. The size correction (after Kumagai and Oba) uses a static permittivity of 26 to 28 by axis.", "An electron that might trap itself beside it wasn't sought. Only the nearest neighbours are listed, so longer bonds may be left out."], "caution": "Some of these results are doubtful; see the notes after them.", "values": {"host_band_gap_eV": 1.54, "stable_charges": [1, 0, -1, -2], "transition_levels": [{"charges": "+1/0", "above_valence_band_eV": 0.08, "below_conduction_band_eV": 1.46}, {"charges": "0/-1", "above_valence_band_eV": 1.1, "below_conduction_band_eV": 0.44}, {"charges": "-1/-2", "above_valence_band_eV": 1.25, "below_conduction_band_eV": 0.29}]}, "structure": {"cell": {"a": 6.221, "b": 6.158, "c": 6.232, "beta": 111.59}, "sites": [["Ru", "4e", 0.204, 0.0124, 0.1974], ["Sb", "4e", 0.3506, 0.6287, 0.1291], ["S", "4e", 0.1471, 0.1321, 0.8204]], "relaxed_in": "r²SCAN", "starting_structure": "a calculated one from the Materials Project"}, "ground_state": {"method": "r²SCAN", "program": "our DFT code", "energy_above_hull_meV_per_atom": 0, "magnetic_order": "none"}, "repeats": [{"of": "the study of a defect in HSE06", "report": ["Our DFT code repeated one HSE06 run for each charge that counts, on the structure that was picked from VASP's runs, with its own PAW files. Counting from the valence-band top, it has (+1/0) at 0.08 eV (0.08 eV); (0/−1) at 1.11 eV (1.10 eV); (−1/−2) at 1.27 eV (1.25 eV). VASP's values are in brackets. The gap, the step from the supercell's k-point to the true valence-band top and the permittivity weren't repeated. Our DFT code's orbitals weren't examined, so VASP's runs decide which states count."], "run_times": {"this_calculation": ["Our DFT code, HSE06 single point, 6 runs (72 atoms, 1 k-point): from 80 s (charged cell) to 8.2 min (spin-polarised, charged cell) on 16 vCPUs, summing to 26 min.", "pydefect, finite-size charge corrections, 4 runs: 2 to 3 s each on 4 vCPUs (AMD EPYC), summing to 9 s.", "Our DFT code, r²SCAN single point with band energies (12 atoms, 96 k-points, bands at 26 k-points): 31 s on 4 vCPUs (Intel Xeon).", "Together these used 7.0 vCPU-hours."]}}], "notes_on_the_results": {"notes": ["VASP then ran HSE06 on five of the defect's structures and on the perfect cell, with the atoms held. Those are the states that were stable in r²SCAN or might become so, and the hybrid hasn't tested any other charge. The valence-band top is the perfect cell's highest level, moved by r²SCAN's step from its k-point to the true top, and the gap of 1.5 eV is HSE06's by our DFT code. These values leave out spin–orbit coupling, which hardly changes the ground state's gap.", "As the Fermi level rises through the gap, the defect's charge goes from +1 to 0, then −1, then −2. (+1/0) lies 0.08 eV above the valence-band top and 1.46 eV below the conduction-band bottom. (0/−1) lies 1.10 eV above the valence-band top and 0.44 eV below the conduction-band bottom. (−1/−2) lies 1.25 eV above the valence-band top and 0.29 eV below the conduction-band bottom.", "Counting from the valence-band top, the study from r²SCAN's energies, in the same gap, has (+1/0) at 0.26 eV; (0/−1) at 1.23 eV; (−1/−2) at 1.39 eV. Not all of that study's levels are settled.", "At a charge of 0, it has 2 Ru at 2.15 to 2.25 Å and 1 Sb at 2.23 Å, where S had 3 Ru at 2.32 to 2.39 Å and 1 Sb at 2.59 Å (of which 1 Ru is now 2.67 Å away), and lies 0.3 Å off the site. At a charge of −1, with one unpaired electron and 66% of the atoms' spin on two Ru, it has 1 Sb at 2.14 Å and 3 Ru at 2.30 to 2.51 Å, where S had 3 Ru at 2.32 to 2.39 Å and 1 Sb at 2.59 Å. At a charge of +1, with one unpaired electron and 66% of the atoms' spin on two Ru, it has 2 Ru at 2.15 to 2.21 Å and 1 Sb at 2.21 Å, where S had 3 Ru at 2.32 to 2.39 Å and 1 Sb at 2.59 Å (of which 1 Ru is now 2.68 Å away), and lies 0.3 Å off the site. At a charge of −2, it has 1 Sb at 2.03 Å and 1 Ru at 2.35 Å, where S had 3 Ru at 2.32 to 2.39 Å and 1 Sb at 2.59 Å (of which 2 Ru are now 2.56 to 2.80 Å away), and lies 0.3 Å off the site.", "This method has missed carriers that trap themselves on low-spin Co in its oxides, so it may miss one on Ru here, and a level near a band edge may in truth be deeper. That near the conduction-band bottom, and at so high a charge, (−1/−2) may not lie in the gap at all, given the error of the correction for the cell's size.", "The charge −1 is stable by only 0.07 eV, which is within this method's error, so it may not be stable at all. The level (+1/0) lies so near the valence-band top that the charge +1 may not be stable.", "The remaining notes are on the crystal's structure and ground state.", "Without spin–orbit coupling, a narrow gap in r²SCAN of a compound of Sb, Te, Hg or Tl can be too wide as well as too narrow."], "on_the_method": {"known_error": "This sort of defect wasn't checked systematically, but donors' levels deeper than 0.1 eV were 0.3 eV from measured ones on average, and anion vacancies' 0.5 eV."}}, "run_times": {"this_property": ["Our DFT code, r²SCAN single point (12 atoms, 40 k-points): 8 s on 4 vCPUs (Intel Xeon).", "Our DFT code, HSE06 single point with band energies (12 atoms, 72 k-points, bands at 6 k-points): 2.6 min on 16 vCPUs (Intel Xeon).", "Our DFT code, r²SCAN single point with band energies (12 atoms, 96 k-points, bands at 4 k-points): 9 s on 4 vCPUs (Intel Xeon).", "Our DFT code, r²SCAN DFPT Γ-point phonons, permittivity and Born charges with their ground state (12 atoms, 5×5×5 k-mesh, further k-points of its own for the field's response): 84 s on 16 vCPUs (AMD EPYC).", "pydefect, finite-size charge corrections, 21 runs: 2 to 3 s each on 4 vCPUs, summing to 54 s.", "Its runs, timed or not, include those on the perfect crystal, and the semilocal search for the defect's structures."]}}